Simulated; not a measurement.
{"formula": "ZnCoFe4O8", "space_group": "R3m", "property": "relaxed structure and formation energy", "method": {"name": "r²SCAN+U (U = 2.3 eV on Co and 2.5 eV on Fe)", "program": "dft", "known_error": "On oxides and halides with a U in our tests, it missed measured formation enthalpies by 0.03 eV per atom and volumes by 1% on average. Its competing phases and elements may have used any of our builds. Put on one zero, their energies agreed within 0.13 meV per atom in nine of ten, but about one magnetic run in fifty ended in another state."}, "notes": ["A learned potential took the relaxation's first steps, and DFT finished it. No distortion of lower symmetry was looked for, except any that an order of spins or orbitals brings, so the crystal may be unstable against one.", "The hull is built from a list of measured and predicted phases of these elements, in the same method. Most of those were relaxed by a learned potential and then loosely by DFT, which in a few left the potential's cell as it was.", "The energies of the metals with a U, and of O₂, F₂ and Cl₂, each have a shift that is fitted to measured formation enthalpies.", "A label such as Fe1 counts that element's sites, in the structure's order.", "The formation energy is relative to hcp Zn, Co's fitted energy, Fe's fitted energy and O₂'s fitted energy.", "The relaxed crystal is itself among the listed phases, one from the Materials Project.", "In our tests on oxides, the gap in r²SCAN with a U missed measured ones by 0.5 eV on average, and was about as often too wide as too narrow.", "r²SCAN+U can choose the wrong magnetic order, or give one to a crystal that really has none."], "caution": "Some of these results are doubtful; see the notes after them.", "structure": {"cell": {"a": 5.962, "c": 14.606}, "sites": [["Zn", "3a", 0, 0, 0], ["Co", "3a", 0, 0, 0.3766], ["Fe", "3a", 0, 0, 0.6218], ["Fe", "9b", 0.169, 0.831, 0.8318], ["O", "3a", 0, 0, 0.2413], ["O", "3a", 0, 0, 0.754], ["O", "9b", 0.1558, 0.8442, 0.0896], ["O", "9b", 0.1733, 0.8267, 0.5772]], "relaxed_in": "r²SCAN+U (U = 2.3 eV on Co and 2.5 eV on Fe)", "before_relaxation": {"source": "a calculated one from the Materials Project", "space_group": "R3m", "cell": {"a": 6.054, "c": 14.826}, "sites": [["Zn", "3a", 0, 0, 0], ["Co", "3a", 0, 0, 0.3757], ["Fe", "3a", 0, 0, 0.6217], ["Fe", "9b", 0.1691, 0.8309, 0.8314], ["O", "3a", 0, 0, 0.2395], ["O", "3a", 0, 0, 0.7552], ["O", "9b", 0.1559, 0.8441, 0.0891], ["O", "9b", 0.1735, 0.8265, 0.5768]]}}, "values": {"formation_energy_eV_per_atom": -1.629, "energy_above_hull_meV_per_atom": 24, "band_gap_eV": 1.3, "gap_is_direct": false, "least_direct_gap_eV": 1.67, "density_g_per_cm3": 5.27, "volume_Å3_per_atom": 10.71, "magnetic_order": "ferrimagnetic", "kind_of_order_is_decided_in_this_method": true, "net_moment_μB_per_formula_unit": 7.0, "dimensions_of_bonding": 3, "is_polar": true, "nearest_neighbours_Å": {"Fe–O": 1.9, "Co–O": 1.95, "Zn–O": 2.07}, "neighbours": {"Zn": "6 O (3 at 2.07 and 3 at 2.11 Å) [ZnO₆ octahedron, angles 84 to 95°]", "Co": "4 O (3 at 1.95 and 1 at 1.98 Å) [CoO₄ tetrahedron]", "Fe1": "4 O (3 at 1.90 and 1 at 1.93 Å) [FeO₄ tetrahedron]", "Fe2": "6 O at 1.99 to 2.08 Å [FeO₆ octahedron, angles 86 to 94°]", "O1": "1 Co at 1.98 Å and 3 Fe at 2.03 Å", "O2": "4 Fe (1 at 1.93 and 3 at 2.08 Å)", "O3": "1 Co at 1.95 Å, 2 Fe at 1.99 Å and 1 Zn at 2.07 Å", "O4": "3 Fe (1 at 1.90 and 2 at 2.05 Å) and 1 Zn at 2.11 Å"}, "shortest_distances_of_other_pairs_Å": {"Fe–Fe": 2.94, "Zn–Fe": 2.95, "Co–Fe": 3.47, "Zn–Co": 3.5}, "lowest_mixture_of_other_formulas": [{"formula": "ZnFe2O4", "space_group": "Fd-3m", "share_of_atoms": 0.5, "formation_energy_eV_per_atom": -1.705, "structure_is_from": "the Materials Project"}, {"formula": "CoFe2O4", "space_group": "Imma", "share_of_atoms": 0.5, "formation_energy_eV_per_atom": -1.6, "structure_is_from": "the Materials Project"}], "energy_above_that_mixture_meV_per_atom": 24}, "measured": ["Measured on ZnFe4CoO8 (alloy, Fd-3m): band gap 1.31 eV (diffuse reflectance).", "Measured on Co0.5Zn0.5Fe2O4 (alloy, Fd-3m): saturation moment per atom 0.8286 μB (nanostructure, 4 K, VSM to 10 T)."], "notes_on_the_results": {"notes": ["Through its 6 O, Zn shares edges with 6 Fe, and corners with 3 Co and 3 Fe. Through its 4 O, Co shares corners with 3 Zn and 9 Fe. Through its 4 O, Fe1 shares corners with 3 Zn and 9 Fe (Fe–O–Fe 123°). Through its 6 O, Fe2 shares edges with 2 Zn and 4 Fe, and corners with 3 Co and 3 Fe (Fe–O–Fe 123°).", "Another structure of this formula, one from the Materials Project in space group F-43m, lies 18 meV per atom below the crystal. That structure has a formation energy of −1.647 eV per atom and 10.8 Å³ per atom, and is listed with 14 atoms in its primitive cell. On its own mesh of k-points, that structure's gap is 1.1 eV in r²SCAN+U (a full calculation may find another magnetic order, and a gap that differs by about 1 eV).", "Occupations of the d shells' natural orbitals, out of 1 for each spin, with U = 2.3 eV on Co and 2.5 eV on Fe: Co, majority 0.99 × 3, 0.98 × 2 and minority 1.00 × 2, 0.11 × 2, 0.10; Fe1, majority 0.99 × 5 and minority 0.21 × 2, 0.20, 0.13 × 2; Fe2, majority 1.00 × 3, 0.99 × 2 and minority 0.28, 0.27, 0.10, 0.08 × 2.", "The electrons with a U may settle in several states, and this is the lowest that a search found in this cell.", "The band gap runs from the top of the valence bands at the zone-boundary point k = (0, 0.5, 1) in the majority spin to the bottom of the conduction bands at Γ in the other. The least direct gap within one spin lies at the zone-boundary point k = (0, 0.5, 1). Here k is in the reciprocal axes of the conventional cell."]}, "run_times": {"relaxation_and_ground_state": ["The learned potential PET-OMat, first guess at the structure, which DFT may not use (14 atoms): 9 s on 4 vCPUs (AMD EPYC).", "r²SCAN+U single point, 19 runs: from 9 s (14 atoms, 50 k-points, light settings) to 39 s (14 atoms, 320 k-points, spin-polarised) on 4 vCPUs (AMD EPYC), summing to 5.5 min.", "r²SCAN+U single point (14 atoms, 7×7×7 k-mesh, spin-polarised): 12 s on 16 vCPUs (AMD EPYC).", "r²SCAN+U search for the lowest filling of the orbitals, 2 runs (14 atoms, 16 k-points, spin-polarised, light settings): 12 to 40 s each on 4 vCPUs (AMD EPYC).", "r²SCAN+U relaxation, 2 runs (14 atoms, 4×4×4 k-mesh, spin-polarised, 5 steps): 27 to 31 s each on 4 vCPUs (AMD EPYC).", "r²SCAN+U single point with band energies, 3 runs (14 atoms, 320 k-points, spin-polarised): from 15 s (bands at 20 k-points) to 25 s (bands at 29 k-points) on 16 vCPUs (AMD EPYC), summing to 62 s.", "Together these used 50 vCPU-minutes."]}}